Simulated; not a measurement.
{"formula": "CoNi14Ru", "space_group": "Amm2", "property": "magnetic ground state among collinear orders", "method": {"name": "r²SCAN", "program": "dft", "known_error": "On metals of V to Ni other than oxides and halides in our tests, it told rightly whether a magnet has a net moment or is an antiferromagnet in 82 of 96, made strong magnets' net moments 14% too large on average, and gave moments to 13 of 22 that have no magnetic order. Its competing phases and elements may have used any of our builds. Put on one zero, their energies agreed within 0.13 meV per atom in nine of ten, but about one magnetic run in fifty ended in another state."}, "notes": ["The moments are spins alone, and a site's is that within a sphere whose radius is about 0.4 of its atom's shortest bond.", "A label such as Ni1 counts that element's sites, in the structure's order.", "Moments that are too large can reverse the polarisation's sign, as they do in iron.", "r²SCAN puts the magnetic metals Cr, Fe and Co too low in energy beside many of their compounds, so one that has been made can seem unstable, most of all where that element is among its competing phases.", "In our tests r²SCAN made most magnetic metals' net moments too large, a few by over half. A weak moment can be several times too large, and even a large one may not be real."], "caution": "Some of these results are doubtful; see the notes after them.", "values": {"magnetic_order": "ferromagnetic", "kind_of_order_is_decided_in_this_method": true, "net_moment_μB_per_formula_unit": 13.52, "magnetisation_T": 0.91, "site_moments_μB": {"Co": 2.02, "Ni1": 0.71, "Ni2": 0.78, "Ni3": 0.87, "Ni4": 0.8, "Ni5": 0.8, "Ni6": 0.83, "Ni7": 0.81, "Ru": 1.22}, "spin_polarisation_at_fermi_level_percent": -71, "list_of_orders": [{"order": "parallel spins", "energy_meV_per_magnetic_atom": 0}, {"order": "spins opposed in none of the Ni1–Ni7 pairs at 2.46 Å, none of the Ni1–Ni4 pairs at 2.46 Å, all of the Co–Ni3 pairs at 2.46 Å and none of the Ni6–Ni7 pairs at 2.47 Å (0.5 μB on Ru)", "energy_meV_per_magnetic_atom": 46}, {"order": "Co opposed to Ni and Ru (spins opposed in none of the Ni1–Ni7 pairs at 2.46 Å, none of the Ni1–Ni4 pairs at 2.46 Å, all of the Co–Ni3 pairs at 2.46 Å and none of the Ni6–Ni7 pairs at 2.47 Å) (1.1 μB on Co and 0.6 μB on Ru)", "energy_meV_per_magnetic_atom": 47}]}, "structure": {"cell": {"a": 8.11, "b": 4.957, "c": 8.61}, "sites": [["Co", "2a", 0, 0, 0], ["Ni", "2b", 0.5, 0, 0.1684], ["Ni", "2b", 0.5, 0, 0.6694], ["Ni", "4c", 0.2489, 0, 0.836], ["Ni", "4c", 0.2531, 0, 0.3345], ["Ni", "4d", 0, 0.2485, 0.2491], ["Ni", "4e", 0.5, 0.2495, 0.9179], ["Ni", "8f", 0.2522, 0.2476, 0.0857], ["Ru", "2a", 0, 0, 0.4995]], "relaxed_in": "r²SCAN", "starting_structure": "a calculated one from the Alexandria database"}, "ground_state": {"method": "r²SCAN", "program": "dft", "energy_above_hull_meV_per_atom": 48}, "notes_on_the_results": {"notes": ["By their coarse meshes of k-points, the list's energies can be several meV off.", "The polarisation is averaged over about 0.1 eV, and is negative since it favours the minority spin.", "This is the lowest state found from 57 collinear starts. The list's distances and energies, per Co or Ni or Ru atom, are from rougher runs with fewer k-points, on the structure relaxed from parallel spins. With the two compared states relaxed and with the full k-points, the best other state lies 45 meV per Co or Ni or Ru atom higher. The list leaves out further states, from +59 up.", "The ground state leaves out spin–orbit coupling, which is strong on Ru, and can change or remove the moments, and with them the order and any gap."]}}